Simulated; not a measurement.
{"formula": "Ca2ZnIn3", "space_group": "Pmm2", "property": "electric field gradients and quadrupole couplings", "method": {"name": "r²SCAN", "program": "dft", "known_error": "In our tests on 74 crystals, 83 quadrupole couplings of various elements lay typically 10% from the measured ones, and within 25% four times in five, though small ones can be far off."}, "notes": ["The gradients are for atoms at rest. Vzz is the tensor's principal value of largest size. A coupling is the size of eQVzz/h, for the isotope's tabulated quadrupole moment Q (Stone, IAEA, INDC(NDS)-0833, 2021). A site's number counts its element's sites in the structure's order.", "Spin–orbit coupling is left out, which can move the gradients at and beside In. In our tests it moved some heavy elements' by next to nothing, and Bi's in Bi₂Se₃ by over half."], "caution": "Some of these results are doubtful; see the notes after them.", "structure": {"cell": {"a": 3.792, "b": 4.812, "c": 8.37}, "sites": [["Ca", "1a", 0, 0, 0], ["Ca", "1b", 0, 0.5, 0.4877], ["Zn", "1c", 0.5, 0, 0.3225], ["In", "1c", 0.5, 0, 0.6434], ["In", "1d", 0.5, 0.5, 0.1722], ["In", "1d", 0.5, 0.5, 0.8284]], "relaxed_in": "r²SCAN", "starting_structure": "a calculated one from the Alexandria database"}, "values": {"sites": {"Ca1": {"Vzz_1e21_V_per_m2": -0.25, "asymmetry": 0.66, "isotope": "43Ca", "quadrupole_coupling_size_MHz": 0.245, "highest_NQR_line_MHz": 0.05}, "Ca2": {"Vzz_1e21_V_per_m2": 0.12, "asymmetry": 0.44, "isotope": "43Ca", "quadrupole_coupling_size_MHz": 0.114, "highest_NQR_line_MHz": 0.024}, "Zn": {"Vzz_1e21_V_per_m2": 7.06, "asymmetry": 0.08, "isotope": "67Zn", "quadrupole_coupling_size_MHz": 20.8, "highest_NQR_line_MHz": 6.24}, "In1": {"Vzz_1e21_V_per_m2": 12.6, "asymmetry": 0.3, "Vzz_axis": "along a", "isotope": "115In", "quadrupole_coupling_size_MHz": 234, "highest_NQR_line_MHz": 38.8}, "In2": {"Vzz_1e21_V_per_m2": 12.9, "asymmetry": 0.55, "Vzz_axis": "along a", "isotope": "115In", "quadrupole_coupling_size_MHz": 240, "highest_NQR_line_MHz": 39.0}, "In3": {"Vzz_1e21_V_per_m2": 11.2, "asymmetry": 0.04, "Vzz_axis": "along a", "isotope": "115In", "quadrupole_coupling_size_MHz": 210, "highest_NQR_line_MHz": 34.9}}}, "ground_state": {"method": "r²SCAN", "program": "dft", "energy_above_hull_meV_per_atom": 45, "magnetic_order": "none"}, "notes_on_the_results": {"notes": ["By Löwdin's projections, In1's p orbital along the axis of Vzz holds 0.76 electrons, and the two across it 0.89 each on average; In2's p orbital along the axis of Vzz holds 0.79 electrons, and the two across it 0.99 each on average; In3's p orbital along the axis of Vzz holds 0.73 electrons, and the two across it 0.80 each on average. These counts move charge from anions to cations, so they compare only between sites with like neighbours, and to about 0.03 electron. In our tests an imbalance of under 0.2 electron followed the gradient poorly.", "At Ca1, Ca2 and Zn, a coarser mesh of k-points may change the gradient by up to a quarter, or by 0.04 × 10²¹ V/m² where it is small.", "The remaining notes are on the crystal's structure and ground state.", "Another structure of this formula, one built by analogy with a form of Ca₂ZnGa₃, in space group Cm, lies 23 meV per atom below the crystal."]}, "run_times": {"this_property": ["r²SCAN single point with electric field gradients (6 atoms, 2,520 k-points): 20 s on 16 vCPUs (AMD EPYC).", "r²SCAN single point with electric field gradients (6 atoms, 1,248 k-points): 38 s on 4 vCPUs (AMD EPYC).", "r²SCAN single point (6 atoms, 550 k-points): 28 s on 4 vCPUs (AMD EPYC).", "Together these used 9.7 vCPU-minutes."]}}